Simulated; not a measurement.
{"series": "Core levels after a step on hydroxylated α-Al₂O₃(0001), with 15.3 bridging OH per nm²: first a precursor of Al binds at O–H and loses Me as CH₄; and in this step H₂O₂ puts one oxygen into the grafted atom's bond to Me", "what_changes": "the rest of the precursor", "about": "These values are gathered from the members' own records, and the series may have further members that aren't given here. A pair of members is compared in the methods that have both. The methods disagree on it if two put it in opposite orders, each by more than any stated margin, and it's otherwise too close to tell if one is within that margin. Signs are counted likewise. A percentage is null where the mean size is within the margin. Agreement between methods doesn't show that they're right.", "quantities": [{"quantity": "Al 2p3/2 binding energy from the clean face's vacuum level, in eV", "methods_and_checks": ["Plane-wave PAW DFT in VASP 6.6.1, as the difference of total energies with and without a core hole, corrected on a surface for the hole's periodic images. Each functional takes the same structure, which r²SCAN+rVV10 in our DFT code relaxed, mostly from a learned potential's proposal. Each element's binding energies are tied to one measured line, so the functionals' agreement on their size shows little, and it's their changes between members that test them. The runs have a frozen core, and on our test molecules r²SCAN's 2p shifts of Al, Si, P and S were on average 6 to 7% larger than all-electron PySCF's, by up to 0.6 eV, and some metals' were off by as large a share or more. A small shift whose initial- and final-state parts nearly cancel can be off by a larger one. A member with unlike atoms of an element gives the sort that its note names. Unless the quantity names an element, that atom can be of another element from one member to the next, as the one that binds comes first. Outside metals each face has its own zero, its vacuum level, so a change of binding energy between faces includes that of their potentials, and spectra wouldn't show it as it stands. Members can differ in their site and coverage, and their own records have the known errors."], "members": [{"member": "AlMe₂(OiPr) monomer", "note": "2p3/2 of Al in C4H10AlO2, bonded to 2 O, and to 3 O of the surface; its sort is unchecked against measurements", "r²SCAN": 77.65, "HSE06": 77.59, "PBEsol": 77.46}, {"member": "AlMe₃ monomer", "note": "2p3/2 of Al in C2H6AlO, bonded to O and C, and to 2 O of the surface; its sort is unchecked against measurements", "r²SCAN": 77.5, "HSE06": 77.43, "PBEsol": 77.37}], "agreement": {"margin": 0.1, "all methods": {"on_each_member's_sign": {"agree": 2, "disagree": 0}, "on_each_pair's_order": {"agree": 0, "disagree": 0, "too_close_to_tell": 1}}, "HSE06 against r²SCAN": {"on_each_member's_sign": {"agree": 2, "disagree": 0}, "on_each_pair's_order": {"agree": 1, "disagree": 0}, "mean_difference": -0.065, "mean_absolute_difference_as_percent_of_the_mean_size": 0.1, "mean_absolute_difference_in_changes_between_members_as_percent_of_their_mean_size": 6.7}, "PBEsol against r²SCAN": {"on_each_member's_sign": {"agree": 2, "disagree": 0}, "on_each_pair's_order": {"agree": 0, "disagree": 0, "too_close_to_tell": 1}, "mean_difference": -0.16, "mean_absolute_difference_as_percent_of_the_mean_size": 0.2, "mean_absolute_difference_in_changes_between_members_as_percent_of_their_mean_size": 40.0}}}, {"quantity": "O 1s binding energy from the clean face's vacuum level, in eV", "methods_and_checks": ["Plane-wave PAW DFT in VASP 6.6.1, as the difference of total energies with and without a core hole, corrected on a surface for the hole's periodic images. Each functional takes the same structure, which r²SCAN+rVV10 in our DFT code relaxed, mostly from a learned potential's proposal. Each element's binding energies are tied to one measured line, so the functionals' agreement on their size shows little, and it's their changes between members that test them. The runs have a frozen core, and on our test molecules r²SCAN's 2p shifts of Al, Si, P and S were on average 6 to 7% larger than all-electron PySCF's, by up to 0.6 eV, and some metals' were off by as large a share or more. A small shift whose initial- and final-state parts nearly cancel can be off by a larger one. A member with unlike atoms of an element gives the sort that its note names. Unless the quantity names an element, that atom can be of another element from one member to the next, as the one that binds comes first. Outside metals each face has its own zero, its vacuum level, so a change of binding energy between faces includes that of their potentials, and spectra wouldn't show it as it stands. Members can differ in their site and coverage, and their own records have the known errors."], "members": [{"member": "AlMe₂(OiPr) monomer", "note": "1s of O in C4H10AlO2, bonded to C and Al; its sort is unchecked against measurements", "r²SCAN": 535.03, "HSE06": 534.96, "PBEsol": 535.13}, {"member": "AlMe₃ monomer", "note": "1s of O in C2H6AlO, bonded to C and Al; its sort is unchecked against measurements", "r²SCAN": 535.45, "HSE06": 535.39, "PBEsol": 535.57}], "agreement": {"margin": 0.1, "all methods": {"on_each_member's_sign": {"agree": 2, "disagree": 0}, "on_each_pair's_order": {"agree": 1, "disagree": 0}}, "HSE06 against r²SCAN": {"on_each_member's_sign": {"agree": 2, "disagree": 0}, "on_each_pair's_order": {"agree": 1, "disagree": 0}, "mean_difference": -0.065, "mean_absolute_difference_as_percent_of_the_mean_size": 0.0, "mean_absolute_difference_in_changes_between_members_as_percent_of_their_mean_size": 2.4}, "PBEsol against r²SCAN": {"on_each_member's_sign": {"agree": 2, "disagree": 0}, "on_each_pair's_order": {"agree": 1, "disagree": 0}, "mean_difference": 0.11, "mean_absolute_difference_as_percent_of_the_mean_size": 0.0, "mean_absolute_difference_in_changes_between_members_as_percent_of_their_mean_size": 4.8}}}, {"quantity": "C 1s binding energy from the clean face's vacuum level, in eV", "methods_and_checks": ["Plane-wave PAW DFT in VASP 6.6.1, as the difference of total energies with and without a core hole, corrected on a surface for the hole's periodic images. Each functional takes the same structure, which r²SCAN+rVV10 in our DFT code relaxed, mostly from a learned potential's proposal. Each element's binding energies are tied to one measured line, so the functionals' agreement on their size shows little, and it's their changes between members that test them. The runs have a frozen core, and on our test molecules r²SCAN's 2p shifts of Al, Si, P and S were on average 6 to 7% larger than all-electron PySCF's, by up to 0.6 eV, and some metals' were off by as large a share or more. A small shift whose initial- and final-state parts nearly cancel can be off by a larger one. A member with unlike atoms of an element gives the sort that its note names. Unless the quantity names an element, that atom can be of another element from one member to the next, as the one that binds comes first. Outside metals each face has its own zero, its vacuum level, so a change of binding energy between faces includes that of their potentials, and spectra wouldn't show it as it stands. Members can differ in their site and coverage, and their own records have the known errors."], "members": [{"member": "AlMe₂(OiPr) monomer", "note": "1s of C in C4H10AlO2, bonded to 3 H and O; its sort is unchecked against measurements", "r²SCAN": 290.24, "HSE06": 290.23, "PBEsol": 290.17}, {"member": "AlMe₃ monomer", "note": "1s of C in C2H6AlO, bonded to 3 H and Al; its sort is unchecked against measurements", "r²SCAN": 287.77, "HSE06": 287.8, "PBEsol": 287.87}], "agreement": {"margin": 0.1, "all methods": {"on_each_member's_sign": {"agree": 2, "disagree": 0}, "on_each_pair's_order": {"agree": 1, "disagree": 0}}, "HSE06 against r²SCAN": {"on_each_member's_sign": {"agree": 2, "disagree": 0}, "on_each_pair's_order": {"agree": 1, "disagree": 0}, "mean_difference": 0.01, "mean_absolute_difference_as_percent_of_the_mean_size": 0.0, "mean_absolute_difference_in_changes_between_members_as_percent_of_their_mean_size": 1.6}, "PBEsol against r²SCAN": {"on_each_member's_sign": {"agree": 2, "disagree": 0}, "on_each_pair's_order": {"agree": 1, "disagree": 0}, "mean_difference": 0.015, "mean_absolute_difference_as_percent_of_the_mean_size": 0.0, "mean_absolute_difference_in_changes_between_members_as_percent_of_their_mean_size": 6.9}}}, {"quantity": "shift from the substrate's own line, of a surface atom that the species has changed, in eV", "methods_and_checks": ["Plane-wave PAW DFT in VASP 6.6.1, as the difference of total energies with and without a core hole, corrected on a surface for the hole's periodic images. Each functional takes the same structure, which r²SCAN+rVV10 in our DFT code relaxed, mostly from a learned potential's proposal. Each element's binding energies are tied to one measured line, so the functionals' agreement on their size shows little, and it's their changes between members that test them. The runs have a frozen core, and on our test molecules r²SCAN's 2p shifts of Al, Si, P and S were on average 6 to 7% larger than all-electron PySCF's, by up to 0.6 eV, and some metals' were off by as large a share or more. A small shift whose initial- and final-state parts nearly cancel can be off by a larger one. A member with unlike atoms of an element gives the sort that its note names. Unless the quantity names an element, that atom can be of another element from one member to the next, as the one that binds comes first. Outside metals each face has its own zero, its vacuum level, so a change of binding energy between faces includes that of their potentials, and spectra wouldn't show it as it stands. Members can differ in their site and coverage, and their own records have the known errors."], "members": [{"member": "AlMe₂(OiPr) monomer", "note": "1s of surface O bonded to 2 Al, and to Al of the species; its sort is unchecked against measurements", "r²SCAN": -0.33, "HSE06": -0.32, "PBEsol": -0.31}, {"member": "AlMe₃ monomer", "note": "1s of surface O bonded to 2 Al, and to Al of the species; its sort is unchecked against measurements", "r²SCAN": -0.12, "HSE06": -0.11, "PBEsol": -0.13}], "agreement": {"margin": 0.1, "all methods": {"on_each_member's_sign": {"agree": 2, "disagree": 0}, "on_each_pair's_order": {"agree": 1, "disagree": 0}}, "HSE06 against r²SCAN": {"on_each_member's_sign": {"agree": 2, "disagree": 0}, "on_each_pair's_order": {"agree": 1, "disagree": 0}, "mean_difference": 0.01, "mean_absolute_difference_as_percent_of_the_mean_size": 4.4, "mean_absolute_difference_in_changes_between_members_as_percent_of_their_mean_size": 0.0}, "PBEsol against r²SCAN": {"on_each_member's_sign": {"agree": 2, "disagree": 0}, "on_each_pair's_order": {"agree": 1, "disagree": 0}, "mean_difference": 0.005, "mean_absolute_difference_as_percent_of_the_mean_size": 6.7, "mean_absolute_difference_in_changes_between_members_as_percent_of_their_mean_size": 14.3}}}]}